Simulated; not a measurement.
{"material": "amorphous SiO₂/largely crystalline HfO₂ with an oxide layer of 75% Ta and 25% Al", "family": "dipole layers between amorphous silica and largely crystalline hafnia", "design": {"dopant": "Al", "codopant": "Ta", "share": 75}, "added_cations_1e14_per_cm2": {"Al": 1.81, "Ta": 5.44}, "method": "Learned potentials made this structure. NEP89 quenched the two films, and PET-MAD relaxed them, and then, with every mass set to 25 u, melted the middle of the stack at 5000 K, held it at 3200 K for 4.5 ps, cooled it to 1400 K in 9 ps and then to 100 K, and relaxed it. r²SCAN at 500 eV (PAW, Γ point, dipole correction) then relaxed it for up to 12 steps, towards 0.12 eV/Å. Atoms tagged 0 stayed where the potentials put them, and those tagged 2 moved as one body. The undoped stacks' and crystalline oxides' values were calculated beforehand in the DFT code, with the same PAW files. A threshold shift is the vacuum step of a blank, which is the same stack with a layer of HfO₂, less this stack's.", "check_against_measurements": "This method missed its check: for six elements, differences between mean shifts were 0.32 V off, where 0.25 was allowed and predicting no change gives 0.44. That supports a large change's direction, and not its size. The other quantities are unchecked. Measured with Al alone, in other stacks: +40 mV for each 10¹⁴/cm² (Suarez-Segovia et al., IEEE Electron Device Letters), and +0.12 V for 0.56 nm of its oxide (Zheng et al., IEEE Transactions on Electron Devices, 2022).", "limits": "There is no silicon channel, gate metal or fixed charge, and the layer was put at the interface by hand. The potentials have no explicit long-range electrostatics. PET-MAD's energies favour large dipoles more than r²SCAN's do, so it probably exaggerates differences between layers. The slab's free faces can set its gap. The melt's height is fixed by an assumed volume for each oxide, which the added thickness mostly repeats.", "note": "This is one small glass. Its step scatters from glass to glass by 0.6 to 1.2 V, depending on the layer, so only the mean of many is a prediction. A state's shares are as the DFT code divides it among the atoms, and another division would give other shares.", "zero_of_the_shifts": "The blank only adds HfO₂ to HfO₂, which should shift nothing, yet its vacuum step lies 0.26 ± 0.05 V from that of the stack with no layer, for an unknown cause. So the zero of these shifts is unsure by about that much, and those from the blank were mostly more negative than the measured ones.", "threshold_shift_of_all_cells_V": {"mean": 0.017, "standard_error": 0.079, "cells": 126, "mean_from_the_stack_with_no_layer": 0.278}, "r2SCAN": {"vacuum_step_hafnia_less_silica_eV": -1.252, "slab_gap_eV": 4.033, "highest_filled_state_shares": {"Si": 0.0, "O": 0.96, "Hf": 0.01, "Ta": 0.01, "Al": 0.01}, "lowest_empty_state_shares": {"Si": 0.01, "O": 0.36, "Hf": 0.03, "Ta": 0.6, "Al": 0.0}, "threshold_shift_V": -0.661, "largest_force_left_eV_per_angstrom": 0.111, "dopants": {"Al": {"effective_coordination_number": 3.95, "oxygen_bond_angstrom": 1.77, "share_of_its_oxygens_on_Si": 0.12, "share_of_its_oxygens_on_Hf": 0.75}, "Ta": {"effective_coordination_number": 5.05, "oxygen_bond_angstrom": 1.939, "share_of_its_oxygens_on_Si": 0.29, "share_of_its_oxygens_on_Hf": 0.46}}, "Si_O_Si_bridges": 42, "oxygens_on_one_Si": 12, "O_O_bonds": 0}, "structure_from_the_learned_potentials": {"cell_angstrom": [10.5, 10.5, 30.0], "elements": "Si Si O O O O Si Si O Si Si Si O O Si O O O O O Si Si Si O Si Si O O Si Si O Si O O O O O Si Si O O O O O O O O O O O Si O Si O O O Si O O O Si O O O O O O O O Si Si O O O O O O O O Hf Hf O Hf Hf O O Hf O O Hf Hf O O O Hf O O O O O O O Hf O O Hf Hf Hf Hf O O Hf Hf O O O Hf Hf O O O O O O Hf O O Hf Hf O O O O Hf O O Hf O O O Hf O Hf O O O O Ta O O O Ta O O Ta Ta O O O O O O O O Al Al O O Ta Ta", "tags": "01010001011101111101010101100000111011110001101110110101101000011001101012222211222222211221121212121111111222211221222111212212121221111122111111111111111111111111111111", "positions_angstrom": [[0.085, 1.847, 6.564], [1.046, 8.15, 9.592], [5.733, 1.923, 9.226], [1.483, 3.82, 11.925], [9.48, 2.924, 5.932], [9.494, 8.159, 6.503], [8.336, 3.964, 6.559], [2.235, 8.43, 12.297], [6.788, 7.422, 6.274], [3.094, 3.309, 11.634], [6.903, 1.916, 10.359], [2.96, 1.277, 15.998], [6.843, 3.628, 5.985], [10.129, 4.316, 19.511], [5.142, 7.577, 11.39], [10.068, 8.02, 15.397], [6.144, 8.642, 12.081], [8.341, 9.786, 13.102], [8.656, 5.58, 6.455], [7.49, 4.926, 13.064], [0.212, 9.227, 6.855], [0.121, 2.874, 11.877], [4.4, 2.756, 8.831], [6.855, 3.474, 10.993], [8.275, 7.118, 6.935], [8.712, 7.279, 10.043], [1.542, 8.926, 10.908], [4.267, 8.167, 5.492], [3.259, 9.254, 6.242], [3.869, 7.798, 8.611], [1.657, 8.867, 6.131], [5.261, 3.991, 6.246], [3.193, 1.756, 12.096], [8.181, 5.904, 10.742], [1.432, 7.179, 12.918], [4.216, 2.88, 5.62], [3.716, 7.774, 12.102], [2.097, 0.955, 13.035], [7.019, 5.053, 11.52], [3.58, 3.359, 10.092], [1.594, 2.156, 6.014], [10.28, 0.24, 6.368], [2.362, 7.375, 9.038], [4.892, 7.981, 9.839], [0.053, 10.35, 14.927], [8.092, 7.309, 8.556], [8.3, 1.617, 9.605], [0.672, 1.4, 12.312], [3.702, 4.447, 12.571], [3.715, 9.208, 7.813], [3.37, 7.0, 15.988], [8.3, 8.709, 10.718], [5.203, 6.975, 6.171], [5.719, 6.042, 11.438], [8.313, 3.641, 8.14], [6.837, 0.593, 11.335], [7.418, 9.602, 11.782], [0.012, 2.103, 8.165], [10.331, 7.141, 9.958], [4.516, 6.73, 7.611], [3.172, 1.799, 6.291], [5.078, 5.465, 5.546], [3.427, 1.845, 7.902], [9.553, 3.3, 12.999], [10.038, 3.242, 10.407], [3.462, 0.288, 5.735], [4.916, 3.97, 7.858], [2.369, 1.572, 14.517], [2.34, 9.855, 13.095], [9.313, 2.744, 9.033], [8.797, 4.43, 13.878], [0.502, 9.185, 8.473], [5.97, 7.089, 18.544], [4.297, 4.313, 22.695], [1.82, 2.558, 24.453], [4.629, 6.063, 24.507], [9.879, 2.556, 24.507], [1.82, 6.06, 24.454], [2.044, 0.146, 16.68], [9.305, 5.997, 18.854], [3.186, 9.56, 22.98], [7.069, 9.561, 24.451], [5.774, 7.809, 24.081], [0.523, 4.305, 24.082], [4.297, 0.811, 22.696], [1.769, 7.81, 22.494], [0.522, 7.806, 24.081], [3.398, 8.026, 19.058], [8.126, 5.932, 20.688], [0.525, 0.806, 24.083], [8.437, 9.559, 22.98], [2.916, 2.613, 20.817], [5.226, 4.294, 18.792], [9.549, 0.807, 22.695], [4.071, 2.563, 19.132], [7.019, 7.806, 22.494], [0.255, 5.721, 17.172], [1.82, 9.558, 24.453], [0.256, 0.802, 18.876], [7.071, 6.062, 24.454], [8.14, 2.594, 20.771], [0.391, 9.53, 20.661], [6.676, 4.296, 20.383], [8.17, 0.881, 18.821], [5.572, 2.539, 20.616], [1.636, 7.957, 20.263], [1.352, 4.395, 20.502], [3.186, 6.062, 22.98], [5.772, 0.809, 24.082], [4.628, 9.559, 24.507], [7.067, 2.558, 24.452], [2.184, 5.413, 13.509], [9.46, 9.676, 19.096], [9.88, 6.057, 24.505], [1.769, 4.309, 22.497], [3.051, 2.614, 16.954], [8.436, 2.556, 22.981], [8.437, 6.057, 22.98], [4.626, 2.562, 24.508], [4.694, 7.92, 16.149], [3.19, 0.646, 19.099], [8.111, 9.636, 20.821], [9.547, 4.305, 22.696], [0.412, 6.405, 20.134], [3.186, 2.561, 22.98], [7.019, 0.808, 22.496], [0.437, 2.467, 20.702], [5.772, 4.31, 24.083], [9.594, 2.425, 19.133], [7.017, 4.311, 22.497], [8.466, 7.86, 19.045], [1.769, 0.811, 22.495], [9.548, 7.808, 22.693], [6.87, 7.754, 20.34], [1.644, 4.35, 15.145], [5.575, 6.049, 20.705], [6.804, 0.846, 20.331], [6.266, 2.685, 16.632], [4.298, 7.811, 22.693], [9.879, 9.557, 24.506], [1.577, 0.775, 20.42], [2.86, 6.034, 20.77], [4.156, 6.056, 19.129], [9.374, 9.711, 17.04], [7.498, 8.189, 15.241], [3.18, 5.905, 17.194], [5.648, 9.509, 20.212], [1.59, 4.206, 16.993], [0.706, 8.558, 18.346], [5.576, 1.156, 18.572], [6.426, 9.422, 17.356], [0.78, 9.246, 16.49], [2.098, 7.985, 15.97], [5.921, 5.638, 16.195], [7.085, 4.33, 16.732], [6.144, 0.703, 16.758], [8.255, 3.892, 15.325], [9.847, 5.574, 14.275], [2.524, 4.219, 18.858], [4.493, 0.653, 15.887], [8.276, 6.231, 16.899], [7.576, 0.541, 15.513], [2.924, 9.583, 20.953], [0.242, 3.033, 17.388], [9.742, 6.382, 15.82], [4.029, 9.621, 19.557], [7.88, 4.219, 18.531], [3.52, 6.25, 14.592], [6.457, 7.575, 16.668], [8.807, 9.665, 14.96]]}, "structure_after_r2SCAN": {"cell_angstrom": [10.5, 10.5, 30.0], "elements": "Si Si O O O O Si Si O Si Si Si O O Si O O O O O Si Si Si O Si Si O O Si Si O Si O O O O O Si Si O O O O O O O O O O O Si O Si O O O Si O O O Si O O O O O O O O Si Si O O O O O O O O Hf Hf O Hf Hf O O Hf O O Hf Hf O O O Hf O O O O O O O Hf O O Hf Hf Hf Hf O O Hf Hf O O O Hf Hf O O O O O O Hf O O Hf Hf O O O O Hf O O Hf O O O Hf O Hf O O O O Ta O O O Ta O O Ta Ta O O O O O O O O Al Al O O Ta Ta", "tags": "01010001011101111101010101100000111011110001101110110101101000011001101012222211222222211221121212121111111222211221222111212212121221111122111111111111111111111111111111", "positions_angstrom": [[0.085, 1.847, 6.564], [1.046, 8.156, 9.588], [5.733, 1.923, 9.226], [1.491, 3.857, 11.881], [9.48, 2.924, 5.932], [9.494, 8.159, 6.503], [8.336, 3.964, 6.559], [2.207, 8.476, 12.278], [6.788, 7.422, 6.274], [3.094, 3.317, 11.628], [6.898, 1.934, 10.35], [2.864, 1.432, 15.954], [6.843, 3.628, 5.985], [9.98, 4.528, 19.421], [5.121, 7.599, 11.384], [9.944, 8.212, 15.334], [6.132, 8.652, 12.076], [8.299, 9.886, 13.061], [8.656, 5.58, 6.455], [7.413, 4.937, 13.048], [0.212, 9.227, 6.855], [0.104, 2.952, 11.868], [4.4, 2.756, 8.831], [6.845, 3.496, 10.966], [8.275, 7.118, 6.935], [8.705, 7.293, 10.045], [1.544, 8.971, 10.88], [4.267, 8.167, 5.492], [3.259, 9.254, 6.242], [3.869, 7.798, 8.611], [1.657, 8.867, 6.131], [5.261, 3.991, 6.246], [3.146, 1.756, 12.064], [8.16, 5.93, 10.753], [1.393, 7.217, 12.867], [4.216, 2.88, 5.62], [3.689, 7.809, 12.091], [2.029, 0.998, 13.008], [6.981, 5.074, 11.498], [3.598, 3.374, 10.094], [1.594, 2.156, 6.014], [10.28, 0.24, 6.368], [2.362, 7.375, 9.038], [4.886, 8.004, 9.835], [-0.032, 10.541, 14.897], [8.092, 7.309, 8.556], [8.305, 1.622, 9.614], [0.612, 1.46, 12.288], [3.718, 4.428, 12.588], [3.715, 9.208, 7.813], [3.26, 7.166, 15.924], [8.286, 8.726, 10.709], [5.203, 6.975, 6.171], [5.676, 6.058, 11.413], [8.313, 3.641, 8.14], [6.798, 0.604, 11.304], [7.388, 9.626, 11.748], [0.012, 2.103, 8.165], [10.327, 7.155, 9.969], [4.516, 6.73, 7.611], [3.172, 1.799, 6.291], [5.078, 5.465, 5.546], [3.427, 1.845, 7.902], [9.577, 3.437, 13.006], [10.011, 3.291, 10.399], [3.462, 0.288, 5.735], [4.916, 3.97, 7.858], [2.278, 1.681, 14.464], [2.275, 9.898, 13.093], [9.313, 2.744, 9.033], [8.746, 4.535, 13.865], [0.502, 9.185, 8.473], [5.824, 7.29, 18.479], [4.097, 4.542, 22.626], [1.62, 2.787, 24.384], [4.429, 6.292, 24.438], [9.679, 2.785, 24.439], [1.62, 6.289, 24.385], [1.976, 0.276, 16.641], [9.157, 6.216, 18.806], [2.986, 9.789, 22.911], [6.869, 9.79, 24.383], [5.574, 8.038, 24.013], [0.323, 4.534, 24.014], [4.097, 1.04, 22.627], [1.569, 8.04, 22.425], [0.322, 8.035, 24.012], [3.245, 8.242, 18.996], [7.948, 6.152, 20.622], [0.325, 1.035, 24.014], [8.237, 9.788, 22.911], [2.723, 2.854, 20.753], [5.052, 4.517, 18.747], [9.349, 1.036, 22.626], [3.906, 2.783, 19.081], [6.819, 8.035, 22.426], [0.132, 5.906, 17.109], [1.62, 9.787, 24.384], [0.086, 1.015, 18.803], [6.871, 6.29, 24.385], [7.954, 2.815, 20.692], [0.211, 9.744, 20.592], [6.498, 4.522, 20.32], [7.991, 1.101, 18.723], [5.387, 2.759, 20.563], [1.462, 8.171, 20.192], [1.186, 4.599, 20.431], [2.986, 6.291, 22.911], [5.572, 1.038, 24.013], [4.428, 9.788, 24.438], [6.867, 2.787, 24.383], [2.214, 5.478, 13.455], [9.292, 9.892, 19.026], [9.68, 6.286, 24.436], [1.569, 4.538, 22.428], [2.904, 2.785, 16.886], [8.236, 2.785, 22.912], [8.236, 6.286, 22.911], [4.426, 2.792, 24.439], [4.558, 8.121, 16.11], [3.025, 0.874, 19.063], [7.929, 9.877, 20.743], [9.347, 4.534, 22.627], [0.239, 6.617, 20.092], [2.986, 2.79, 22.911], [6.819, 1.037, 22.427], [0.245, 2.676, 20.635], [5.571, 4.539, 24.014], [9.429, 2.642, 19.056], [6.817, 4.54, 22.428], [8.308, 8.077, 18.991], [1.569, 1.04, 22.426], [9.348, 8.037, 22.624], [6.694, 7.982, 20.27], [1.544, 4.517, 15.078], [5.394, 6.287, 20.649], [6.63, 1.073, 20.26], [6.147, 2.892, 16.606], [4.098, 8.04, 22.624], [9.679, 9.786, 24.438], [1.393, 0.993, 20.353], [2.682, 6.242, 20.696], [3.994, 6.281, 19.073], [9.255, 9.894, 16.982], [7.372, 8.421, 15.208], [3.058, 6.078, 17.127], [5.469, 9.728, 20.149], [1.442, 4.384, 16.931], [0.564, 8.746, 18.296], [5.408, 1.364, 18.519], [6.315, 9.622, 17.314], [0.673, 9.411, 16.426], [1.962, 8.117, 15.882], [5.826, 5.838, 16.091], [6.975, 4.533, 16.658], [6.05, 0.911, 16.729], [8.205, 4.016, 15.324], [9.702, 5.759, 14.233], [2.353, 4.406, 18.78], [4.407, 0.85, 15.843], [8.157, 6.445, 16.841], [7.474, 0.762, 15.461], [2.741, 9.794, 20.88], [0.088, 3.219, 17.307], [9.625, 6.575, 15.761], [3.854, 9.842, 19.493], [7.714, 4.449, 18.476], [3.482, 6.394, 14.544], [6.329, 7.774, 16.609], [8.702, 9.877, 14.927]]}, "run_times": ["melt and quench of 2 cells with the learned potential PET-MAD, 64 runs (170 atoms): 2,696 to 5,265 s each on 4 vCPUs (AMD EPYC, Intel Xeon).", "r²SCAN relaxation, 128 runs (170 atoms): 122 to 1,030 s each on 16 vCPUs (AMD EPYC, Intel Xeon).", "HSE06 single point, 4 runs (170 atoms): 577 to 1,175 s each on 16 vCPUs (Intel Xeon)."]}